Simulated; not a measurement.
{"material": "P6₃/mmc V₂AlC(0001) on P6₃/mmc Ta₄AlC₃(0001)", "family": "joints between two conductors", "design": {"substrate": "Ta4AlC3", "film": "V2AlC", "fit": 1}, "method": "One abrupt interface between two stoichiometric slabs in vacuum, at 0 K, with the film strained to the substrate. Indices are on the axes of each space group's standard setting. Each crystal was relaxed beforehand in r²SCAN+rVV10 in VASP. The learned potential PET-MAD ranked its faces and endings, and with D3 chose the arrangement, and but for magnetic metals and some other magnets set the film's thinning and inner displacements and each slab's far face, which DFT holds as they are. r²SCAN+rVV10 in our DFT code (PAW, 480 eV, dipole correction) relaxed up to 6 Å on each side of the interface, and the same atoms of each slab alone, for up to three pairs of endings. The values are those of the pair with the highest work of separation less the cost of its two cuts, which is the potential's less what the bare slabs gain in DFT.", "check_against_measurements": {"summary": "The works were compared with published values for 30 pairs. The 6 pairs of solid elements, whose values rest on estimated surface energies, were 0.27 J/m² off (root mean square), but the 24 of a metal on a carbide, nitride or boride, mostly measured as liquid drops and then raised by 28% (the median by which the solid metals' calculated surface energies exceed their liquids' measured surface tensions), were 1.3 J/m² too high on average, and their differences hardly beat predicting none (1.15 against 1.26 J/m²). The work functions of 41 faces, nearly all of elements, were 0.31 eV off, and 0.11 eV too low on average. Works between other compounds, and the distance, are unchecked. About a fifth of the library was added after this comparison: most of its magnets, ordered alloys and semimetals, every crystal of over 24 atoms, and those with Pr, Nd or a noble gas.", "properties": {"work of separation": {"bar": "missed, with an error in a change of 1.18 J/m², against a bar of 0.45 and 1.44 for predicting no change", "least_change_taken_as_resolved": "1.45 J/m²"}, "contact potential": {"bar": "missed, with an error in a change of 0.41 eV, against a bar of 0.30 and 0.82 for predicting no change", "least_change_taken_as_resolved": "0.45 eV"}}}, "warnings": ["Nothing tests how far the two crystals would react in time, or whether this interface could be grown. Other faces, endings or oxygen contents can give very different values."], "substrate": {"formula": "Ta4AlC3", "space_group": "P6_3/mmc", "lattice_lengths_A": [3.118, 3.118, 24.13], "face": "(0001)", "cells_in_the_ending": 1, "outer_planes_before_relaxing": "Ta, C at 1.2 Å, Ta at 2.5 Å", "on_the_relaxed_bare_face": "each element's outermost atom lies at a depth of 0.0 Å for Ta, 1.2 Å for C and 9.8 Å for Al", "bare_work_function_eV": 4.93}, "film": {"formula": "V2AlC", "space_group": "P6_3/mmc", "lattice_lengths_A": [2.88, 2.88, 13.097], "face": "(0001)", "cells_in_the_ending": 1, "outer_planes_before_relaxing": "V, C at 1.1 Å, V at 2.3 Å", "on_the_relaxed_bare_face": "each element's outermost atom lies at a depth of 0.0 Å for V, 1.1 Å for C and 4.5 Å for Al", "note": "The lattice lengths are the unstrained crystal's, and the bare levels the strained film's.", "bare_work_function_eV": 5.12}, "fit": "9 cells of V₂AlC(0001) on 7 of Ta₄AlC₃(0001), with [2-1-10] along [5-4-10], in 59.0 Å² and 128 atoms; the film is strained by −4.5% and −4.5% in the plane and +2.3% along its normal", "values": {"work_of_separation_J_per_m2": 5.5, "shortest_distance_across_A": 2.59, "contact_potential_eV": 0.19}, "standard_errors": {}, "definitions": {"work_of_separation_J_per_m2": "The energy to part the interface into two relaxed slabs, with the film still strained.", "shortest_distance_across_A": "The shortest distance between an atom of the substrate and one of the film.", "contact_potential_eV": "The film's work function less the substrate's, on the bare faces that join."}, "search": ["the learned potential PET-MAD, with D3's dispersion, relaxed 64 placings of 4 pairs of endings, and has a work of separation of 6.39 J/m² for this one", "Ta₄AlC₃ ends, before relaxing and in one cell of its face, in Ta, C at 1.2 Å, Ta at 2.5 Å", "V₂AlC ends, before relaxing and in one cell of its face, in V, C at 1.1 Å, V at 2.3 Å"], "other_endings": [], "bonding": "shortest distance across 2.59 Å (V–Ta, the film's atom first); contacts within 1.17 times their covalent radii and 0.7 Å of both atoms' shortest: V–Ta 30.5 per nm² at 2.59–3.22 Å", "structure": {"cell_A": [[-1.559, 8.102, 0.0], [-6.237, -5.401, 0.0], [0.0, 0.0, 38.4]], "symbols": "Al Ta C Ta C Ta C Ta Al Ta C Ta C Ta C Ta Al Ta C Ta C Ta C Ta Al Ta C Ta C Ta C Ta Al Ta C Ta C Ta C Ta Al Ta C Ta C Ta C Ta Al Ta C Ta C Ta C Ta Al V C V Al V C V Al V C V Al V C V Al V C V Al V C V Al V C V Al V C V Al V C V Al V C V Al V C V Al V C V Al V C V Al V C V Al V C V Al V C V Al V C V Al V C V", "substrate_atoms": 56, "positions_from_the_learned_potential_A": [[-3.12, -1.8, 7.47], [-4.68, -2.7, 9.67], [-4.68, -0.9, 10.86], [-3.12, -1.8, 12.15], [-4.67, -2.71, 13.46], [-4.68, -0.9, 14.78], [-3.13, -1.8, 16.04], [-4.65, -2.68, 17.29], [-4.68, 0.9, 7.47], [-6.24, 0.0, 9.67], [-6.24, 1.8, 10.86], [-4.68, 0.9, 12.15], [-6.24, 0.0, 13.45], [-6.26, 1.8, 14.8], [-4.67, 0.91, 16.03], [-6.26, 0.12, 17.26], [-1.56, 0.9, 7.47], [-3.12, 0.0, 9.67], [-3.12, 1.8, 10.86], [-1.56, 0.9, 12.15], [-3.12, -0.0, 13.44], [-3.12, 1.8, 14.78], [-1.56, 0.89, 16.03], [-3.12, 0.0, 17.22], [-3.12, 3.6, 7.47], [-4.68, 2.7, 9.67], [-4.68, 4.5, 10.86], [-3.12, 3.6, 12.15], [-4.69, 2.69, 13.46], [-4.66, 4.48, 14.8], [-3.08, 3.55, 16.08], [-4.68, 2.67, 17.29], [-6.24, 3.6, 7.47], [-0.0, 0.0, 9.67], [-6.24, -3.6, 10.86], [-6.24, 3.6, 12.15], [-6.24, -5.39, 13.46], [-6.23, -3.57, 14.8], [-6.24, 3.6, 16.09], [-0.03, 0.02, 17.29], [-6.24, -1.8, 7.47], [-1.56, 2.7, 9.67], [-1.56, 4.5, 10.86], [-6.24, -1.8, 12.15], [-1.56, 2.7, 13.45], [-1.56, 4.5, 14.77], [-6.21, -1.74, 16.08], [-1.45, 2.66, 17.26], [-1.56, 6.3, 7.47], [-3.12, 5.41, 9.67], [-1.56, -0.9, 10.86], [-1.56, 6.3, 12.15], [-3.12, 5.4, 13.45], [-1.56, -0.9, 14.78], [-1.63, 6.29, 16.08], [-3.21, 5.32, 17.26], [-3.12, 4.21, 30.93], [-2.08, 3.01, 28.72], [-3.64, 2.71, 27.55], [-3.12, 4.21, 26.38], [-2.08, 3.01, 24.2], [-3.13, 4.22, 22.03], [-3.68, 2.71, 20.85], [-2.17, 3.05, 19.72], [-2.08, -1.19, 30.93], [-2.6, 5.71, 28.72], [-4.16, 5.41, 27.55], [-2.08, -1.19, 26.38], [-2.6, 5.71, 24.2], [-2.07, -1.18, 22.01], [-4.13, 5.43, 20.84], [-2.52, 5.77, 19.72], [-2.6, 1.51, 30.93], [-1.56, 0.31, 28.72], [-3.12, 0.01, 27.55], [-2.6, 1.51, 26.38], [-1.56, 0.31, 24.2], [-2.61, 1.51, 22.01], [-3.12, 0.01, 20.85], [-1.58, 0.33, 19.65], [-7.28, 0.61, 30.93], [-6.24, -0.59, 28.72], [-1.56, 4.51, 27.55], [-7.28, 0.61, 26.38], [-6.24, -0.59, 24.2], [-7.27, 0.61, 22.03], [-1.56, 4.51, 20.86], [-6.23, -0.69, 19.73], [-6.24, -4.79, 30.93], [-6.76, 2.11, 28.72], [-2.08, 7.21, 27.55], [-6.24, -4.79, 26.38], [-6.76, 2.11, 24.2], [-6.24, -4.78, 22.01], [-2.06, 7.25, 20.85], [-6.7, 2.08, 19.66], [-6.76, -2.09, 30.93], [-5.72, -3.29, 28.72], [-1.04, 1.81, 27.55], [-6.76, -2.09, 26.38], [-5.72, -3.29, 24.2], [-6.76, -2.1, 22.03], [-1.08, 1.83, 20.84], [-5.77, -3.33, 19.66], [-5.2, 2.41, 30.93], [-4.16, 1.21, 28.72], [-5.72, 0.91, 27.55], [-5.2, 2.41, 26.38], [-4.16, 1.21, 24.2], [-5.21, 2.41, 22.01], [-5.72, 0.87, 20.84], [-4.17, 1.18, 19.65], [-4.16, -2.99, 30.93], [-4.68, 3.91, 28.72], [-6.24, 3.61, 27.55], [-4.16, -2.99, 26.38], [-4.68, 3.91, 24.2], [-4.15, -3.0, 22.01], [-6.24, 3.61, 20.81], [-4.68, 3.97, 19.66], [-4.68, -0.29, 30.93], [-3.64, -1.49, 28.72], [-5.2, -1.79, 27.55], [-4.68, -0.29, 26.38], [-3.64, -1.49, 24.2], [-4.67, -0.3, 22.01], [-5.18, -1.83, 20.85], [-3.62, -1.49, 19.65]], "relaxed_positions_A": [[-3.12, -1.8, 7.47], [-4.68, -2.7, 9.67], [-4.68, -0.9, 10.86], [-3.12, -1.8, 12.15], [-4.68, -2.71, 13.47], [-4.69, -0.9, 14.8], [-3.13, -1.8, 16.05], [-4.66, -2.7, 17.29], [-4.68, 0.9, 7.47], [-6.24, 0.0, 9.67], [-6.24, 1.8, 10.86], [-4.68, 0.9, 12.15], [-6.24, 0.0, 13.46], [-6.26, 1.79, 14.81], [-4.67, 0.91, 16.06], [-6.25, 0.1, 17.29], [-1.56, 0.9, 7.47], [-3.12, 0.0, 9.67], [-3.12, 1.8, 10.86], [-1.56, 0.9, 12.15], [-3.12, -0.0, 13.46], [-3.12, 1.8, 14.8], [-1.56, 0.88, 16.06], [-3.12, -0.01, 17.26], [-3.12, 3.6, 7.47], [-4.68, 2.7, 9.67], [-4.68, 4.5, 10.86], [-3.12, 3.6, 12.15], [-4.68, 2.7, 13.46], [-4.68, 4.49, 14.8], [-3.1, 3.56, 16.1], [-4.7, 2.68, 17.3], [-6.24, 3.6, 7.47], [-0.0, 0.0, 9.67], [-6.24, -3.6, 10.86], [-6.24, 3.6, 12.15], [-6.24, -5.4, 13.47], [-6.25, -3.59, 14.8], [-6.24, 3.6, 16.08], [-0.02, 0.0, 17.29], [-6.24, -1.8, 7.47], [-1.56, 2.7, 9.67], [-1.56, 4.5, 10.86], [-6.24, -1.8, 12.15], [-1.56, 2.7, 13.46], [-1.57, 4.5, 14.81], [-6.22, -1.76, 16.09], [-1.47, 2.64, 17.3], [-1.56, 6.3, 7.47], [-3.12, 5.41, 9.67], [-1.56, -0.9, 10.86], [-1.56, 6.3, 12.15], [-3.12, 5.39, 13.47], [-1.57, -0.91, 14.8], [-1.61, 6.29, 16.1], [-3.21, 5.34, 17.28], [-3.1, 4.22, 30.98], [-2.06, 3.02, 28.77], [-3.62, 2.72, 27.61], [-3.1, 4.22, 26.44], [-2.06, 3.02, 24.26], [-3.12, 4.22, 22.08], [-3.67, 2.72, 20.9], [-2.16, 3.07, 19.76], [-2.06, -1.18, 30.98], [-2.58, 5.72, 28.77], [-4.14, 5.42, 27.61], [-2.06, -1.18, 26.44], [-2.58, 5.72, 24.26], [-2.06, -1.18, 22.07], [-4.11, 5.44, 20.89], [-2.51, 5.78, 19.75], [-2.58, 1.52, 30.98], [-1.54, 0.32, 28.77], [-3.1, 0.02, 27.61], [-2.58, 1.52, 26.44], [-1.55, 0.31, 24.26], [-2.61, 1.52, 22.06], [-3.11, 0.01, 20.9], [-1.56, 0.34, 19.7], [-7.26, 0.62, 30.98], [-6.22, -0.58, 28.77], [-1.54, 4.52, 27.61], [-7.26, 0.62, 26.44], [-6.22, -0.59, 24.26], [-7.26, 0.61, 22.08], [-1.54, 4.52, 20.92], [-6.21, -0.67, 19.78], [-6.22, -4.79, 30.98], [-6.74, 2.12, 28.77], [-2.06, 7.22, 27.61], [-6.22, -4.78, 26.44], [-6.74, 2.11, 24.26], [-6.22, -4.78, 22.06], [-2.04, 7.25, 20.9], [-6.68, 2.09, 19.69], [-6.74, -2.08, 30.98], [-5.7, -3.29, 28.77], [-1.02, 1.82, 27.61], [-6.74, -2.08, 26.44], [-5.7, -3.29, 24.26], [-6.74, -2.1, 22.08], [-1.07, 1.83, 20.89], [-5.76, -3.31, 19.7], [-5.18, 2.42, 30.98], [-4.14, 1.22, 28.77], [-5.7, 0.92, 27.61], [-5.18, 2.42, 26.44], [-4.14, 1.21, 24.26], [-5.21, 2.41, 22.06], [-5.69, 0.88, 20.89], [-4.14, 1.2, 19.68], [-4.14, -2.98, 30.98], [-4.66, 3.92, 28.77], [-6.22, 3.62, 27.61], [-4.14, -2.98, 26.44], [-4.66, 3.92, 24.26], [-4.13, -3.01, 22.06], [-6.22, 3.62, 20.85], [-4.66, 3.99, 19.69], [-4.66, -0.28, 30.98], [-3.62, -1.49, 28.77], [-5.18, -1.78, 27.61], [-4.66, -0.28, 26.44], [-3.62, -1.49, 24.26], [-4.66, -0.31, 22.07], [-5.16, -1.83, 20.91], [-3.6, -1.48, 19.68]], "largest_force_eV_per_A": 0.039}, "run_times": ["structure search with the learned potential PET-MAD and D3 (128 atoms): 185 s on 16 vCPUs (Intel Xeon).", "r²SCAN+rVV10 relaxation of a slab in our DFT code, 3 runs (56 to 128 atoms): 59 to 176 s each on 16 vCPUs (AMD EPYC, Intel Xeon).", "r²SCAN+rVV10 single point of a slab in our DFT code, 3 runs (56 to 128 atoms): 25 to 396 s each on 16 vCPUs (AMD EPYC, Intel Xeon)."]}